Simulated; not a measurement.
{"formula": "BaRuSi", "space_group": "Cmcm", "property": "relaxed structure and formation energy", "method": {"name": "r²SCAN+rVV10", "program": "dft", "known_error": "On layered crystals in our tests, it missed measured formation enthalpies by 0.08 eV per atom and volumes by 1.9% on average. Its competing phases and elements may have used any of our builds. Put on one zero, their energies agreed within 0.13 meV per atom in nine of ten, but about one magnetic run in fifty ended in another state."}, "notes": ["A learned potential took the relaxation's first steps, and DFT finished it. No distortion of lower symmetry was looked for, except any that an order of spins or orbitals brings, so the crystal may be unstable against one.", "The hull is built from a list of measured and predicted phases of these elements, in the same method. Most of those were relaxed by a learned potential and then loosely by DFT, which in a few left the potential's cell as it was.", "In our tests the cohesive energies of 22 transition metals missed by 0.4 eV per atom on average, and a compound carries its elements' errors in proportion.", "The states at the Fermi level are averaged over about 0.1 eV.", "The formation energy is relative to bcc Ba, hcp Ru and diamond Si."], "caution": "Some of these results are doubtful; see the notes after them.", "values": {"formation_energy_eV_per_atom": -0.6, "energy_above_hull_meV_per_atom": 8, "cohesive_energy_eV_per_atom": 5.18, "band_gap_eV": 0.0, "states_at_fermi_level_per_eV_per_atom": 0.58, "unenhanced_sommerfeld_coefficient_mJ_per_K2_per_mol_of_atoms": 1.36, "density_g_per_cm3": 5.09, "volume_Å3_per_atom": 29.0, "magnetic_order": "ferromagnetic", "kind_of_order_is_decided_in_this_method": false, "net_moment_μB_per_formula_unit": 0.15, "dimensions_of_bonding": 2, "is_polar": false, "nearest_neighbours_Å": {"Ru–Si": 2.36, "Ba–Ru": 3.39}, "neighbours": {"Ba": "4 Ru (2 at 3.39 and 2 at 3.41 Å), 5 Si (4 at 3.43 and 1 at 3.65 Å) and 4 Ba (2 at 4.25 and 2 at 4.29 Å)", "Ru": "4 Si (2 at 2.36 and 2 at 2.37 Å), 4 Ru at 3.02 Å and 4 Ba (2 at 3.39 and 2 at 3.41 Å)", "Si": "4 Ru (2 at 2.36 and 2 at 2.37 Å) and 4 Ba at 3.43 Å [1 more Ba at 3.65 Å]"}, "shortest_distances_of_other_pairs_Å": {"Si–Si": 3.64}, "lowest_mixture_of_other_formulas": [{"formula": "BaRu2Si2", "space_group": "Fddd", "share_of_atoms": 0.778, "formation_energy_eV_per_atom": -0.707, "structure_is_by_analogy": true}, {"formula": "Ba8RuSi", "space_group": "P4/nmm", "share_of_atoms": 0.222, "formation_energy_eV_per_atom": -0.187, "structure_is_from": "our own calculations"}], "energy_above_that_mixture_meV_per_atom": -8}, "structure": {"cell": {"a": 4.254, "b": 19.082, "c": 4.288}, "sites": [["Ba", "4c", 0, 0.1116, 0.25], ["Ru", "4c", 0, 0.7497, 0.25], ["Si", "4c", 0, 0.3031, 0.25]], "relaxed_in": "r²SCAN+rVV10", "before_relaxation": {"source": "a calculated one from the Alexandria database", "space_group": "Cmcm", "cell": {"a": 4.297, "b": 19.415, "c": 4.316}, "sites": [["Ba", "4c", 0, 0.1131, 0.25], ["Ru", "4c", 0, 0.7499, 0.25], ["Si", "4c", 0, 0.303, 0.25]]}}, "notes_on_the_results": {"notes": ["In a separate calculation of its elastic constants at 0 K, a strain lowered the structure's energy, so it came out mechanically unstable. These values are for it undistorted.", "The strongest bonds, judged by their lengths, form layers, and the shortest contact between those is Ba–Ba at 4.77 Å.", "The crystal lies 8 meV per atom above another structure of this formula, one from OQMD in space group P4/nmm. That structure has a formation energy of −0.608 eV per atom and 28.7 Å³ per atom, and is listed with 6 atoms in its primitive cell. On its own mesh of k-points, that structure's gap is zero in r²SCAN+rVV10.", "The magnetic order is undecided, since no order with opposed spins was tried. DFT often gives a metal weak moments that the real one lacks, so this one's may not be real."]}, "run_times": {"relaxation_and_ground_state": ["The learned potential PET-MAD, first guess at the structure, which DFT may not use (6 atoms): 14 s on 4 vCPUs (AMD EPYC).", "r²SCAN+rVV10 single point, 4 runs (6 atoms): from 9 s (216 k-points, light settings) to 26 s (216 k-points, spin-polarised, light settings) on 4 vCPUs (AMD EPYC), summing to 72 s.", "r²SCAN+rVV10 relaxation, 3 runs (6 atoms): from 17 s (560 k-points, 7 steps) to 26 s (560 k-points, spin-polarised, 4 steps) on 16 vCPUs (AMD EPYC), summing to 66 s.", "r²SCAN+rVV10 single point with band energies (6 atoms, 560 k-points, bands at 238 k-points, spin-polarised): 19 s on 16 vCPUs (AMD EPYC).", "Together these used 28 vCPU-minutes."]}}